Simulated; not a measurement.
{"material": "TiN(001) on MoC(10−10) (tungsten carbide structure)", "family": "metal films on conducting carbides and nitrides", "design": {"metal": "TiN(001)", "substrate": "MoC(10-10)"}, "interface": "TiN(001) on MoC(10−10) (tungsten carbide structure)", "metal_structure": "rock salt", "model": "A clean film on a clean face, at 0 K. It is strained to a common cell with at least six of its atoms to a layer, and never to a smaller one or a multiple of that, even where the two lattices match, so it usually meets the face at many different sites. The work of adhesion is the work to part them, or twice the metal's surface energy if that is less. The contact angle follows from it by the Young–Dupré equation.", "method": "r²SCAN+rVV10 with PAW at 450 eV, in the DFT code. The learned potential PET-MAD searched for the face's reconstruction and the film's placing, and DFT relaxed the lowest that it found, with the ceramic's lower half held and the film's outer layers rigid. There is no dipole correction. Each material's crystal and surface energy, and an insulator's band edges, were calculated once beforehand, and aren't among this design's timed runs.", "check_against_measurements": {"summary": "The work of adhesion was compared with published wetting, mostly read at second hand (Samsonov 1980, Xiao 1996, Nicholas 1998, Frage 2002, and others). Nearly all is of liquid drops, whose works were divided by 0.78, the median ratio of the liquids' measured tensions to the calculated surface energies. Only six pairs on these crystals were scored, too few for a verdict. Changes between Ag, Cu, Co and Ni on TiN were 0.89 J/m² off, against 1.68 for predicting none. The one change of substrate was 2.7 J/m² off, against a single doubtful angle for Co on ZrN, so the least change is supported only for a change of metal. On TiN and TiC, Ag, Cu, Co and Sn came out 0.5 to 1.2 J/m² too high. Pairs that reacted in the laboratory or were disputed were left out, though some are allowed here, such as Co on TiC. The angle was not scored, and the height is unchecked. Those six are all on the rock salt structure. Two that were found later, Cu on Mo₂C and Ag on Ti₂SnC, were missed by 0.1 and 0.2 J/m². The second was calculated to wet fully, so its value is just twice silver's surface energy. The other structures are unchecked, as are films of Sb, Bi and compounds.", "properties": {"work of adhesion": {"bar": "missed, with an error in a change of 1.30 J/m² where at most 0.45 was allowed, on 4 independent changes where 8 were needed", "least_change_taken_as_resolved": "1.5 J/m²"}}}, "warnings": ["The film is perfectly ordered, and none of its elements is let gather at a face. Its contact angle is only formal."], "work_of_adhesion_J_per_m2": 2.51, "work_to_part_J_per_m2": 2.51, "work_to_part_before_sides_relax_J_per_m2": 4.76, "work_to_part_by_PET_MAD_J_per_m2": 1.41, "given_back_as_sides_relax_J_per_m2": {"film": 1.88, "ceramic": 0.38}, "contact_angle_degrees": 66, "metal_surface_energy_J_per_m2": 1.78, "ceramic_surface_energy_mean_of_both_faces_J_per_m2": 3.73, "first_layer_above_highest_ceramic_atom_angstrom": 2.09, "first_layer_to_nearest_ceramic_atom": {"N–Mo": {"least_angstrom": 3.1, "mean_angstrom": 3.32, "film_atoms": 8, "film_atoms_near_the_least": 7, "near_means_within_angstrom": 0.35}, "N–C": {"least_angstrom": 2.52, "mean_angstrom": 2.64, "film_atoms": 8, "film_atoms_near_the_least": 7, "near_means_within_angstrom": 0.35}, "Ti–Mo": {"least_angstrom": 2.8, "mean_angstrom": 3.01, "film_atoms": 8, "film_atoms_near_the_least": 4, "near_means_within_angstrom": 0.35}, "Ti–C": {"least_angstrom": 2.12, "mean_angstrom": 2.28, "film_atoms": 8, "film_atoms_near_the_least": 8, "near_means_within_angstrom": 0.35}}, "in_the_top_angstrom_of_a_cell_of_the_bare_face": "1 C and 1 Mo", "area_angstrom2": 73.6, "film_principal_strains": [0.0317, -0.0007], "angle_as_laid_between_film_shortest_in_plane_bond_and_face_shortest_repeat_degrees": 0.0, "k_mesh": [3, 3, 1], "crystals": ["MoC is indexed in P-6m2, with a = 2.906 Å, c = 2.815 Å, as DFT relaxed it. It started from the Materials Project's entry mp-2305, which PET-MAD relaxed first."], "structure_relaxed_by_PET_MAD": {"cell_angstrom": [[0.0, 8.445, 0.0], [-8.718, 0.0, 0.0], [0.0, 0.0, 27.911]], "elements": ["Mo", "Mo", "Mo", "Mo", "Mo", "Mo", "Mo", "Mo", "Mo", "C", "C", "C", "C", "C", "C", "C", "C", "C", "Mo", "Mo", "Mo", "Mo", "Mo", "Mo", "Mo", "Mo", "Mo", "C", "C", "C", "C", "C", "C", "C", "C", "C", "Mo", "Mo", "Mo", "Mo", "Mo", "Mo", "Mo", "Mo", "Mo", "C", "C", "C", "C", "C", "C", "C", "C", "C", "Mo", "Mo", "Mo", "Mo", "Mo", "Mo", "Mo", "Mo", "Mo", "C", "C", "C", "C", "C", "C", "C", "C", "C", "Ti", "Ti", "Ti", "Ti", "Ti", "Ti", "Ti", "Ti", "N", "N", "N", "N", "N", "N", "N", "N", "Ti", "Ti", "Ti", "Ti", "Ti", "Ti", "Ti", "Ti", "N", "N", "N", "N", "N", "N", "N", "N", "Ti", "Ti", "Ti", "Ti", "Ti", "Ti", "Ti", "Ti", "N", "N", "N", "N", "N", "N", "N", "N", "Ti", "Ti", "Ti", "Ti", "Ti", "Ti", "Ti", "Ti", "N", "N", "N", "N", "N", "N", "N", "N"], "positions_angstrom": [[-1.448, 1.409, 5.885], [-4.354, 1.409, 5.885], [-7.26, 1.409, 5.885], [-1.448, 4.224, 5.885], [-4.354, 4.224, 5.885], [-7.26, 4.224, 5.885], [-1.448, 7.038, 5.885], [-4.354, 7.038, 5.885], [-7.26, 7.038, 5.885], [-2.902, 2.816, 5.5], [-5.808, 2.816, 5.5], [-8.713, 2.816, 5.5], [-2.902, 5.631, 5.5], [-5.808, 5.631, 5.5], [-8.713, 5.631, 5.5], [-2.902, 0.001, 5.5], [-5.808, 0.001, 5.5], [-8.713, 0.001, 5.5], [-8.718, 8.444, 8.004], [-2.906, 8.444, 8.004], [-5.812, 8.444, 8.004], [-8.718, 2.814, 8.004], [-2.906, 2.814, 8.004], [-5.812, 2.814, 8.004], [-8.718, 5.629, 8.004], [-2.906, 5.629, 8.004], [-5.812, 5.629, 8.004], [-1.453, 1.407, 8.832], [-4.359, 1.407, 8.832], [-7.265, 1.407, 8.832], [-1.453, 4.222, 8.832], [-4.359, 4.222, 8.832], [-7.265, 4.222, 8.832], [-1.453, 7.037, 8.832], [-4.359, 7.037, 8.832], [-7.265, 7.037, 8.832], [-1.454, -0.0, 10.51], [-4.359, 0.0, 10.51], [-7.265, -0.0, 10.511], [-1.451, 2.815, 10.505], [-4.36, 2.811, 10.507], [-7.269, 2.815, 10.505], [-1.451, 5.63, 10.506], [-4.36, 5.634, 10.507], [-7.268, 5.63, 10.505], [-2.902, 1.404, 11.354], [-5.818, 1.404, 11.355], [-0.001, 1.411, 11.349], [-2.901, 4.218, 11.33], [-5.82, 4.218, 11.33], [-0.001, 4.217, 11.355], [-2.902, 7.032, 11.355], [-5.818, 7.032, 11.355], [-0.001, 7.024, 11.348], [-0.0, -0.003, 13.037], [-2.902, -0.002, 13.054], [-5.814, -0.002, 13.053], [-0.001, 2.808, 13.052], [-2.908, 2.815, 13.04], [-5.81, 2.815, 13.04], [-0.001, 5.631, 13.052], [-2.908, 5.626, 13.041], [-5.81, 5.626, 13.04], [-1.424, 1.372, 13.82], [-4.362, 1.42, 13.831], [-7.298, 1.372, 13.823], [-1.482, 4.217, 13.829], [-4.362, 4.216, 13.526], [-7.241, 4.217, 13.83], [-1.421, 7.063, 13.821], [-4.361, 7.016, 13.833], [-7.301, 7.063, 13.822], [-2.158, 4.22, 15.929], [0.001, 2.055, 15.849], [-6.563, 4.221, 15.923], [-4.362, 2.045, 15.892], [-2.051, -0.001, 15.789], [-0.001, 6.391, 15.846], [-6.675, -0.002, 15.782], [-4.362, 6.394, 15.9], [-0.002, 4.223, 16.209], [-6.504, 2.138, 16.16], [-4.36, 4.224, 16.195], [-2.218, 2.137, 16.159], [-0.002, 0.0, 16.131], [-6.504, 6.308, 16.162], [-4.36, 0.0, 16.215], [-2.22, 6.309, 16.162], [-2.174, 6.349, 18.166], [0.001, 4.223, 18.152], [-6.544, 6.35, 18.168], [-4.36, 4.222, 18.164], [-2.176, 2.097, 18.166], [0.001, 0.001, 18.188], [-6.543, 2.097, 18.167], [-4.359, 0.001, 18.16], [-2.173, 4.223, 18.161], [0.001, 2.107, 18.133], [-6.543, 4.223, 18.163], [-4.358, 2.105, 18.169], [-2.171, 0.001, 18.146], [0.001, 6.34, 18.134], [-6.545, 0.001, 18.146], [-4.358, 6.341, 18.17], [-2.178, 4.222, 20.298], [0.002, 2.111, 20.298], [-6.537, 4.222, 20.298], [-4.357, 2.111, 20.298], [-2.178, -0.0, 20.298], [0.002, 6.333, 20.298], [-6.537, -0.0, 20.298], [-4.357, 6.333, 20.298], [0.002, 4.222, 20.298], [-6.537, 2.111, 20.298], [-4.357, 4.222, 20.298], [-2.178, 2.111, 20.298], [0.002, -0.0, 20.298], [-6.537, 6.333, 20.298], [-4.357, -0.0, 20.298], [-2.178, 6.333, 20.298], [-2.178, 6.333, 22.411], [0.002, 4.222, 22.411], [-6.537, 6.333, 22.411], [-4.357, 4.222, 22.411], [-2.178, 2.111, 22.411], [0.002, -0.0, 22.411], [-6.537, 2.111, 22.411], [-4.357, -0.0, 22.411], [-2.178, 4.222, 22.411], [0.002, 2.111, 22.411], [-6.537, 4.222, 22.411], [-4.357, 2.111, 22.411], [-2.178, -0.0, 22.411], [0.002, 6.333, 22.411], [-6.537, -0.0, 22.411], [-4.357, 6.333, 22.411]]}, "structure_relaxed_by_DFT": {"cell_angstrom": [[0.0, 8.445, 0.0], [-8.718, 0.0, 0.0], [0.0, 0.0, 27.911]], "elements": ["Mo", "Mo", "Mo", "Mo", "Mo", "Mo", "Mo", "Mo", "Mo", "C", "C", "C", "C", "C", "C", "C", "C", "C", "Mo", "Mo", "Mo", "Mo", "Mo", "Mo", "Mo", "Mo", "Mo", "C", "C", "C", "C", "C", "C", "C", "C", "C", "Mo", "Mo", "Mo", "Mo", "Mo", "Mo", "Mo", "Mo", "Mo", "C", "C", "C", "C", "C", "C", "C", "C", "C", "Mo", "Mo", "Mo", "Mo", "Mo", "Mo", "Mo", "Mo", "Mo", "C", "C", "C", "C", "C", "C", "C", "C", "C", "Ti", "Ti", "Ti", "Ti", "Ti", "Ti", "Ti", "Ti", "N", "N", "N", "N", "N", "N", "N", "N", "Ti", "Ti", "Ti", "Ti", "Ti", "Ti", "Ti", "Ti", "N", "N", "N", "N", "N", "N", "N", "N", "Ti", "Ti", "Ti", "Ti", "Ti", "Ti", "Ti", "Ti", "N", "N", "N", "N", "N", "N", "N", "N", "Ti", "Ti", "Ti", "Ti", "Ti", "Ti", "Ti", "Ti", "N", "N", "N", "N", "N", "N", "N", "N"], "positions_angstrom": [[-1.448, 1.409, 5.885], [-4.354, 1.409, 5.885], [-7.26, 1.409, 5.885], [-1.448, 4.224, 5.885], [-4.354, 4.224, 5.885], [-7.26, 4.224, 5.885], [-1.448, 7.038, 5.885], [-4.354, 7.038, 5.885], [-7.26, 7.038, 5.885], [-2.902, 2.816, 5.5], [-5.808, 2.816, 5.5], [-8.713, 2.816, 5.5], [-2.902, 5.631, 5.5], [-5.808, 5.631, 5.5], [-8.713, 5.631, 5.5], [-2.902, 0.001, 5.5], [-5.808, 0.001, 5.5], [-8.713, 0.001, 5.5], [-8.718, 8.444, 8.004], [-2.906, 8.444, 8.004], [-5.812, 8.444, 8.004], [-8.718, 2.814, 8.004], [-2.906, 2.814, 8.004], [-5.812, 2.814, 8.004], [-8.718, 5.629, 8.004], [-2.906, 5.629, 8.004], [-5.812, 5.629, 8.004], [-1.453, 1.407, 8.832], [-4.359, 1.407, 8.832], [-7.265, 1.407, 8.832], [-1.453, 4.222, 8.832], [-4.359, 4.222, 8.832], [-7.265, 4.222, 8.832], [-1.453, 7.037, 8.832], [-4.359, 7.037, 8.832], [-7.265, 7.037, 8.832], [-1.454, -0.001, 10.521], [-4.359, -0.001, 10.52], [-7.264, -0.001, 10.521], [-1.451, 2.812, 10.521], [-4.359, 2.814, 10.526], [-7.267, 2.812, 10.521], [-1.452, 5.631, 10.521], [-4.359, 5.63, 10.526], [-7.267, 5.631, 10.521], [-2.902, 1.406, 11.363], [-5.816, 1.407, 11.363], [-0.0, 1.411, 11.358], [-2.903, 4.221, 11.357], [-5.816, 4.221, 11.357], [-0.0, 4.22, 11.351], [-2.902, 7.036, 11.363], [-5.816, 7.036, 11.363], [-0.0, 7.032, 11.358], [-0.0, -0.002, 13.003], [-2.898, -0.002, 13.052], [-5.819, -0.002, 13.051], [-0.0, 2.807, 13.042], [-2.903, 2.817, 13.035], [-5.816, 2.817, 13.035], [-0.0, 5.633, 13.04], [-2.903, 5.625, 13.035], [-5.816, 5.625, 13.035], [-1.401, 1.352, 13.854], [-4.359, 1.414, 13.792], [-7.318, 1.352, 13.856], [-1.466, 4.221, 13.798], [-4.36, 4.22, 13.596], [-7.253, 4.221, 13.798], [-1.398, 7.089, 13.858], [-4.359, 7.026, 13.792], [-7.32, 7.09, 13.859], [-2.149, 4.226, 15.83], [0.0, 2.03, 15.75], [-6.568, 4.226, 15.829], [-4.359, 2.09, 15.809], [-2.046, 0.004, 15.736], [0.0, 6.426, 15.728], [-6.674, 0.004, 15.728], [-4.359, 6.365, 15.808], [0.0, 4.226, 16.126], [-6.503, 2.14, 16.112], [-4.358, 4.226, 16.183], [-2.214, 2.14, 16.112], [0.0, 0.003, 16.102], [-6.502, 6.311, 16.112], [-4.358, 0.002, 16.128], [-2.215, 6.311, 16.112], [-2.183, 6.338, 18.079], [0.001, 4.228, 18.037], [-6.534, 6.338, 18.078], [-4.358, 4.226, 18.083], [-2.184, 2.113, 18.08], [0.001, 0.001, 18.141], [-6.533, 2.113, 18.079], [-4.359, 0.002, 18.032], [-2.166, 4.226, 18.114], [0.001, 2.115, 18.093], [-6.551, 4.226, 18.114], [-4.358, 2.105, 18.114], [-2.177, 0.003, 18.093], [0.001, 6.335, 18.095], [-6.54, 0.003, 18.094], [-4.359, 6.346, 18.116], [-2.179, 4.225, 20.239], [0.001, 2.114, 20.239], [-6.538, 4.225, 20.239], [-4.358, 2.114, 20.239], [-2.179, 0.003, 20.239], [0.001, 6.336, 20.239], [-6.538, 0.003, 20.239], [-4.358, 6.336, 20.239], [0.001, 4.225, 20.24], [-6.538, 2.114, 20.24], [-4.358, 4.225, 20.24], [-2.179, 2.114, 20.24], [0.001, 0.003, 20.24], [-6.538, 6.336, 20.24], [-4.358, 0.003, 20.24], [-2.179, 6.336, 20.24], [-2.179, 6.336, 22.352], [0.001, 4.225, 22.352], [-6.538, 6.336, 22.352], [-4.358, 4.225, 22.352], [-2.179, 2.114, 22.352], [0.001, 0.003, 22.352], [-6.538, 2.114, 22.352], [-4.358, 0.003, 22.352], [-2.179, 4.225, 22.352], [0.001, 2.114, 22.352], [-6.538, 4.225, 22.352], [-4.358, 2.114, 22.352], [-2.179, 0.003, 22.352], [0.001, 6.336, 22.352], [-6.538, 0.003, 22.352], [-4.358, 6.336, 22.352]]}, "notes_on_the_results": {"warnings": ["The ceramic's top, from which the height is taken, is at its highest C, and 0.21 Å above the bare face's. Of the atoms in its outer 1 Å, 8 of 9 C have risen by 0.14 to 0.21 Å. The rest have kept their heights within 0.1 Å."]}, "run_times": ["search of a film's placings with PET-MAD (136 atoms): 117 s on 16 vCPUs (AMD EPYC).", "r²SCAN+rVV10 relaxation of a slab, 5 runs (64 to 136 atoms): 39 to 1,359 s each on 16 vCPUs (AMD EPYC, Intel Xeon)."]}